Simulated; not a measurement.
{"formula": "SrTi3(BO3)4", "space_group": "C2", "property": "effective masses", "method": {"name": "r²SCAN+U without spin–orbit coupling or phonons, as the bare bands' conductivity masses, averaged over each edge's carriers at 300 K", "program": "The DFT code and BoltzTraP2 26.3.1"}, "notes": ["A carrier's mass is the harmonic mean over directions.", "The distance to the next band is the least at one k-point, among the states within 0.1 eV of the edge.", "The moments are held in their order, which a real crystal may have lost at 300 K. Another order, even of nearly the same energy, can halve or double a heavy mass.", "Values are capped at 50 mₑ. A heavier mass is only rough, and the interpolation's noise can make it far too light.", "These masses can depend strongly on the U, and with the same U two codes differed by a quarter in one of our tests. Real carriers in such a crystal may hop as small polarons, which are left out.", "The remaining notes are on the crystal's structure and ground state.", "r²SCAN+U can choose the wrong magnetic order, or give one to a crystal that really has none.", "A U can give moments to a compound with one d electron that really has none, as it does the metal SrVO₃, and VO₂, whose ions really pair.", "With a U, an order of the d orbitals can distort a crystal far more than it really does."], "caution": "Some of these results are doubtful; see the notes after them.", "structure": {"cell": {"a": 7.695, "b": 9.563, "c": 6.2, "beta": 112.9}, "sites": [["Sr", "2a", 0, 0, 0], ["Ti", "2a", 0, 0.438, 0], ["Ti", "4c", 0.226, 0.7671, 0.5553], ["B", "2b", 0, 0.0463, 0.5], ["B", "2b", 0, 0.4902, 0.5], ["B", "4c", 0.2194, 0.7152, 0.0607], ["O", "2b", 0, 0.6319, 0.5], ["O", "2b", 0, 0.9011, 0.5], ["O", "4c", 0.0602, 0.4176, 0.3464], ["O", "4c", 0.096, 0.1143, 0.3881], ["O", "4c", 0.1761, 0.7917, 0.2141], ["O", "4c", 0.1886, 0.5717, 0.0341], ["O", "4c", 0.1962, 0.2786, 0.0763]], "relaxed_in": "r²SCAN+U (U = 1.4 eV on Ti)", "starting_structure": "a calculated one from the Alexandria database"}, "values": {"electron_mass_mₑ": "over 50", "electron_masses_by_direction_mₑ": {"along b": "over 50", "at 5° from the normal to the bc plane": "over 50", "at 5° from c": "over 50"}, "electron_density_of_states_mass_mₑ": 30, "effective_density_of_conduction_states_at_300_K_per_cm3": 4.1e+21, "distance_to_the_next_conduction_band_of_its_spin_eV": 0.0, "hole_mass_mₑ": 35, "hole_masses_by_direction_mₑ": {"at 14° from the normal to the ab plane": 14, "along b": "over 50", "at 14° from a": "over 50"}, "hole_density_of_states_mass_mₑ": 19, "effective_density_of_valence_states_at_300_K_per_cm3": 2.1e+21, "distance_to_the_next_valence_band_of_its_spin_eV": 0.0}, "ground_state": {"method": "r²SCAN+U", "program": "dft", "energy_above_hull_meV_per_atom": 14, "magnetic_order": "antiferromagnetic", "kind_of_order_is_decided_in_this_method": false}, "notes_on_the_results": {"notes": ["Electrons: 84 mₑ along b, 100 at 5° from the normal to the bc plane and 160 at 5° from c, with a harmonic mean of 110. Their density-of-states mass, with all bands and valleys, is 29.8 mₑ. At the edge's own wavevector, the next band of its spin lies 0.05 eV higher. Among the states within 0.1 eV of the edge, that vertical distance falls to zero.", "Holes: 14.1 mₑ at 14° from the normal to the ab plane, 120 along b and 170 at 14° from a, with a harmonic mean of 35.0. Their density-of-states mass, with all bands and valleys, is 19.3 mₑ. At the edge's own wavevector, the next band of its spin lies 0.11 eV lower. Among the states within 0.1 eV of the edge, that vertical distance falls to zero.", "The gap of these bands, 0.76 eV, is well under HSE06's, 1.58, but HSE06 can overstate the gaps of such compounds, so either may be the nearer.", "The magnetic cell is twice as large as the crystal's primitive cell. That folds the bands, so the next band can be the same one, brought from another wavevector.", "The remaining notes are on the crystal's structure and ground state.", "The crystal's relaxation began in space group R32 with 20 atoms in the primitive cell, and didn't keep that symmetry.", "Against the structure on which the magnetic orders were first compared, the lowest one's relaxation strains the crystal by up to 1.5% and shifts atoms by up to 0.10 Å."], "on_the_method": {"known_error": "We have no test on magnets or on bands as narrow as its electrons' and holes', whose masses depend strongly on the functional and the U, and whose real carriers often hop as small polarons."}}, "run_times": {"this_property": ["r²SCAN+U single point with band energies, 5 runs (40 atoms, 256 k-points, spin-polarised): from 84 s (bands at 2 k-points) to 5.9 min (bands at 320 k-points) on 16 vCPUs (AMD EPYC), summing to 18 min.", "BoltzTraP2, band interpolation and Boltzmann transport (40 atoms, 16 bands, 130 irreducible k-points): 4 s on 4 vCPUs (AMD EPYC).", "Together these used 4.8 vCPU-hours."]}}